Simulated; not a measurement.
{"formula": "HfOS", "space_group": "P2_13", "property": "relaxed structure and formation energy", "method": {"name": "r²SCAN", "program": "dft", "known_error": "On oxides and halides in our tests, it missed measured formation enthalpies by 0.07 eV per atom and volumes by 1% on average. Its competing phases and elements may have used any of our builds. Put on one zero, their energies agreed within 0.13 meV per atom in nine of ten, but about one magnetic run in fifty ended in another state."}, "notes": ["A learned potential took the relaxation's first steps, and DFT finished it. No distortion of lower symmetry was looked for, except any that an order of spins or orbitals brings, so the crystal may be unstable against one.", "The values with spin–orbit coupling rest on a further run, with no atom moved. All the others leave it out.", "The hull is built from a list of measured and predicted phases of these elements, in the same method. Most of those were relaxed by a learned potential and then loosely by DFT, which in a few left the potential's cell as it was.", "In our tests the cohesive energies of 22 transition metals missed by 0.4 eV per atom on average, and a compound carries its elements' errors in proportion.", "The formation energy is relative to hcp Hf, O₂ molecules and orthorhombic S₈.", "The gap in r²SCAN is typically 20 to 30% too narrow, by our tests.", "With spin–orbit coupling a gap in r²SCAN is usually too narrow, so it needn't be nearer the real one than the gap without."], "caution": "Some of these results are doubtful; see the notes after them.", "structure": {"cell": {"a": 5.681}, "sites": [["Hf", "4a", 0.32, 0.32, 0.32], ["O", "4a", 0.9048, 0.9048, 0.9048], ["S", "4a", 0.5812, 0.5812, 0.5812]], "relaxed_in": "r²SCAN", "before_relaxation": {"source": "a calculated one from the Materials Project", "space_group": "P2_13", "cell": {"a": 5.66}, "sites": [["Hf", "4a", 0.3205, 0.3205, 0.3205], ["O", "4a", 0.9049, 0.9049, 0.9049], ["S", "4a", 0.5816, 0.5816, 0.5816]]}}, "values": {"formation_energy_eV_per_atom": -2.807, "energy_above_hull_meV_per_atom": 0, "cohesive_energy_eV_per_atom": 6.86, "band_gap_eV": 3.29, "gap_is_direct": false, "least_direct_gap_eV": 4.0, "density_g_per_cm3": 8.21, "volume_Å3_per_atom": 15.28, "magnetic_order": "none", "formation_energy_with_spin_orbit_eV_per_atom": -2.802, "band_gap_with_spin_orbit_eV": 3.18, "least_direct_gap_with_spin_orbit_eV": 3.93, "dimensions_of_bonding": 3, "is_polar": false, "nearest_neighbours_Å": {"Hf–O": 2.08, "Hf–S": 2.57}, "neighbours": {"Hf": "3 O at 2.08 Å and 4 S (1 at 2.57 and 3 at 2.71 Å)", "O": "3 Hf at 2.08 Å", "S": "4 Hf (1 at 2.57 and 3 at 2.71 Å)"}, "shortest_distances_of_other_pairs_Å": {"Hf–Hf": 3.59}, "lowest_mixture_of_other_formulas": [{"formula": "HfO2", "space_group": "P2_1/c", "share_of_atoms": 0.5, "formation_energy_eV_per_atom": -3.802, "structure_is_from": "the Materials Project"}, {"formula": "HfS2", "space_group": "P-3m1", "share_of_atoms": 0.5, "formation_energy_eV_per_atom": -1.804, "structure_is_from": "the Materials Project"}], "energy_above_that_mixture_meV_per_atom": -4}, "notes_on_the_results": {"notes": ["Through its 3 O and 4 S, Hf shares edges with 6 Hf, and corners with 6 Hf.", "Learned potentials relaxed some other structures of this formula and put them higher, and DFT didn't calculate them, so one may still be lower. The nearest is in space group P4/nmm, and is estimated to lie about 55 meV per atom higher.", "The relaxed crystal is itself among the listed phases, one from the Materials Project, and the Materials Project or the COD lists a sample in its space group.", "No moments survive from a start with parallel spins.", "The band gap is indirect, from Γ to a point near k = (0.4, 0.4, 0.4). The least direct gap lies at a point near k = (0.4, 0.4, 0.4). Here k is in the reciprocal axes of the conventional cell."]}, "run_times": {"relaxation_and_ground_state": ["r²SCAN single point, 3 runs (12 atoms): from 7 s (32 k-points) to 12 s (54 k-points, spin-polarised) on 4 vCPUs (AMD EPYC), summing to 29 s.", "r²SCAN relaxation (12 atoms, 54 k-points, 5 steps): 11 s on 4 vCPUs (AMD EPYC).", "r²SCAN single point with band energies, 2 runs (12 atoms, 54 k-points): 9 s (bands at 10 k-points) and 11 s (bands at 32 k-points) on 4 vCPUs (AMD EPYC).", "r²SCAN+SOC single point with band energies, 2 runs (12 atoms, 32 k-points, bands at 11 k-points): 22 to 25 s each on 4 vCPUs (AMD EPYC).", "r²SCAN+SOC single point with band energies (12 atoms, 32 k-points, with a search for the band edges over many further k-points): 11 s on 16 vCPUs (AMD EPYC).", "Together these used 10 vCPU-minutes."]}}